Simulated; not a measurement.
{"series": "Crystals of M(C6H14PSe2)3 (C6H14PSe2 is CC(C)P(=[Se])([Se-])C(C)C)", "what_changes": "the metal M, or the crystal's form", "about": "These values are gathered from the members' own records, and the series may have further members that aren't given here. A pair of members is compared in the methods that have both. The methods disagree on it if two put it in opposite orders, each by more than any stated margin, and it's otherwise too close to tell if one is within that margin. Signs are counted likewise. A percentage is null where the mean size is within the margin. Agreement between methods doesn't show that they're right.", "quantities": [{"quantity": "the static energy of sublimation, in kJ/mol", "methods_and_checks": ["Plane-wave PAW DFT in VASP 6.6.1, at 520 eV, without spin–orbit coupling. rev-vdW-DF2 relaxed the crystal, with its cell and in its starting symmetry unless a mode at Γ proved clearly unstable, and the free molecule. r²SCAN-D4, r²SCAN+rVV10 and, in all but the dearest crystals, PBE0-D4 are single points on those structures. The compound is taken to stay this crystal and to evaporate whole: melting, other crystal forms, the loss of a ligand and decomposition weren't calculated, so a value doesn't show that it can be sublimed. In a check against measurements, rev-vdW-DF2 met our marks for enthalpies and temperatures, but missed our mark for changes between like compounds. They're mostly halides, carbonyls, cyclopentadienyls and β-diketonates, with no amide or alkoxide. Some vibrations, single points and gases' shapes were redone after its first scores. On 69 measured crystals the enthalpy's mean error was 13% in rev-vdW-DF2, 13% in r²SCAN-D4, 19% in r²SCAN+rVV10 and 11% in PBE0-D4, with biases of +8%, +3%, +17% and +3%. Part of that is the measurements', as two of one compound differ by 13% on average, in the 39 that have several. In rev-vdW-DF2 the change between 92 like pairs was off by 14 kJ/mol (81% of its mean size), with the right sign in 40 of the 53 changes of 10 kJ/mol or more. On 29, the kelvins at which a measured pressure is reached were off by 8%, 12%, 8% and 12%, in that order of methods, and the pressures by a mean 1.0, 1.6, 1.0 and 1.7 powers of ten. For the 16 metal-organics, hypothetical packings included, log10 of the calculated pressure over the measured one averaged +1.2, +1.9, +0.1 and +2.4, and 9 M(acac)3's entropies of sublimation were 12 to 20% too high, which r²SCAN+rVV10's high enthalpies offset. Hypothetical packings were off by 24% in 25 enthalpies and 15% in 6 temperatures, in rev-vdW-DF2. The worst temperature, ZrBr4's, was off by -44%."], "members": [{"member": "Ga(C6H14PSe2)3 in P2_1/c, COD 7101098", "note": "In the gas Ga–Se is over 6% from the crystal's length, so the molecule's own bonding changes as it leaves.", "rev-vdW-DF2": 207.9, "r²SCAN-D4": 183.0, "r²SCAN+rVV10": 207.0, "PBE0-D4": 187.8}, {"member": "In(C6H14PSe2)3 in P2_1/c, hypothetical, packed as its analogue in COD 7101098", "rev-vdW-DF2": 189.4, "r²SCAN-D4": 156.0, "r²SCAN+rVV10": 180.2, "PBE0-D4": 157.8}], "agreement": {"margin": 2.0, "all methods": {"on_each_member's_sign": {"agree": 2, "disagree": 0}, "on_each_pair's_order": {"agree": 1, "disagree": 0}}, "r²SCAN-D4 against rev-vdW-DF2": {"on_each_member's_sign": {"agree": 2, "disagree": 0}, "on_each_pair's_order": {"agree": 1, "disagree": 0}, "mean_difference": -29.2, "mean_absolute_difference_as_percent_of_the_mean_size": 14.7, "mean_absolute_difference_in_changes_between_members_as_percent_of_their_mean_size": 45.9}, "r²SCAN+rVV10 against rev-vdW-DF2": {"on_each_member's_sign": {"agree": 2, "disagree": 0}, "on_each_pair's_order": {"agree": 1, "disagree": 0}, "mean_difference": -5.05, "mean_absolute_difference_as_percent_of_the_mean_size": 2.5, "mean_absolute_difference_in_changes_between_members_as_percent_of_their_mean_size": 44.9}, "PBE0-D4 against rev-vdW-DF2": {"on_each_member's_sign": {"agree": 2, "disagree": 0}, "on_each_pair's_order": {"agree": 1, "disagree": 0}, "mean_difference": -25.8, "mean_absolute_difference_as_percent_of_the_mean_size": 13.0, "mean_absolute_difference_in_changes_between_members_as_percent_of_their_mean_size": 62.2}}}]}